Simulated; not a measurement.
{"property": "adsorption energy", "adsorbate": "HBr", "adsorbate_name": "hydrogen bromide", "adsorbate_formula": "HBr", "surface": "a free monolayer of WSe₂", "series": ["Adsorption of the hydrides of Ge, As, Se and Br on a free monolayer of WSe₂, changing the element", "Adsorption of the hydrogen halides on a free monolayer of WSe₂, changing the halogen", "Adsorption of HBr on layered materials, changing the material"], "definition": "The energy of the slab with one adsorbate, less those of the relaxed clean slab and the free adsorbate, so that a negative one means binding. It has no zero-point, thermal or spin–orbit term.", "method": "Plane-wave PAW DFT, with a dipole correction and Gaussian smearing of 0.01 eV, extrapolated to none. r²SCAN+rVV10 relaxed the slabs at a cutoff of 570 eV with a shifted 2×2 mesh. rev-vdW-DF2, RPBE-D3, HSE06-D3 and ωB97M-V are self-consistent single points on those structures, at 510 eV (570 for ωB97M-V). D3 is the dftd3 library's, with zero damping for RPBE and Becke–Johnson damping for HSE06. The free adsorbate is in a box, at Γ. The DFT code's cutoffs are the middle of a smooth edge, and its single points have its search for lower electronic states. The slab's runs have no spin, and that with the adsorbate was tested for a magnetic state.", "slab": "The sheet has the bulk crystal's lattice, and one atom is held so that it can't drift. Its cell has 32 Se and 16 W, and one adsorbate on one side, which is 0.66 per nm².", "search": "The learned potential PET-MAD with D3 proposed poses from 80 starts and 24 further moves. DFT took a few steps in 10 trials, and went on to relax 4. The search was for the whole molecule, and didn't look for its reactions, whose products may lie much lower. Starts were put in contact, so a barrier may lie between the gas and a structure here.", "known_errors": "Against 9 measured energies of hydrocarbons, N₂ and CO on graphite or graphene, r²SCAN+rVV10 passed our check. It missed them by 0.01 eV on average (3% of their mean), and changes between like cases by 0.02 eV (7%). The other methods' errors in the energies were 6% in rev-vdW-DF2 and 6% in RPBE-D3. None of those adsorbates had Br, so this case counts as unchecked. In 76 adsorptions of molecules on silicon and, less often, its oxide and nitride, mostly weak ones, the mean differences from our values corrected to CCSD(T) were 8% (0.05 eV) for r²SCAN+rVV10, 10% for rev-vdW-DF2, 12% for ωB97M-V, 15% for RPBE-D3 and 17% for HSE06-D3. In 70 random cases, two searches that were at least as thorough as this one differed by over 0.05 eV in five (by up to 1.2 eV, or about 50%), and in a sixth only one of them found a minimum with the molecule whole. So a lower structure is missed in a few per cent or more. In 25 cases, 1.3 to 2 times the area moved the energy by 0.02 eV on average (1%), and 0.19 at most. In 27 cases on nine crystalline faces, a slab half as thick again moved it by 0.01 eV on average (1%) and 0.08 at most, but on rutile TiO₂(110) the thickness moved it by up to 0.3 eV (12%).", "adsorption_energy_eV": {"r²SCAN+rVV10": -0.18, "rev-vdW-DF2": -0.18, "RPBE-D3": -0.23, "HSE06-D3": -0.3, "ωB97M-V": -0.18}, "agreement": "The 5 functionals agree on the sign. They span 0.12 eV, or 67% of r²SCAN+rVV10's value.", "in_r²SCAN+rVV10": {"geometry": {"about": "A bond here is a distance within 0.4 Å of the sum of two covalent radii, or 0.3 Å with H.", "binding": "No atom of it is within bonding distance of the surface. It donates 1 hydrogen bond.", "hydrogen_bonds_ang": [{"adsorbate Br–H···Se": 2.54}], "height_of_its_lowest_Br_over_the_outermost_Se_ang": 3.52, "its_most_changed_bonds_free_and_adsorbed_ang": {"Br–H": [[1.418, 1.43]]}, "largest_move_in_the_slab_but_for_H_ang": {"Se": 0.01}, "shortest_distance_to_its_periodic_images_ang": 12.55}, "parts_of_the_energy_eV": {"straining_the_slab": 0.0, "straining_the_adsorbate": 0.0, "joining_the_two_in_those_shapes": -0.18}, "rVV10's_term_within_the_whole_eV": -0.11, "bader_charges_e": {"net_on_the_adsorbate's_atoms": -0.03, "at_its_closest_bonds_before_and_after": {"adsorbate H": [0.13, 0.14], "surface Se (which had bonds to 3 W)": [-0.59, -0.62]}}, "dipole_of_the_free_adsorbate_debye": 0.83, "shift_of_the_vacuum_level_on_adsorption_eV": 0.21, "vibrations": {"about": "Harmonic and unscaled. The slab is fixed. Modes against the surface are rough, and those under 100 cm⁻¹ aren't listed.", "free_per_cm": [2640], "adsorbed_per_cm": [2468, 226, 200], "change_of_zero_point_energy_on_adsorption_eV": 0.02}, "other_relaxed_structures": [{"binding": "No atom of it is within bonding distance of the surface, and it has no ordinary hydrogen bond.", "energy_from_the_same_zero_eV": -0.15}], "structure": {"about": "In Å, from the slab's nearest atom, with z along the outward normal.", "cell_ang": [[13.2, 0.0, 0.0], [-6.6, 11.431, 0.0], [0.0, 0.0, 20.0]], "adsorbate": ["Br 1.53 0.88 3.53", "H 0.82 0.47 2.36"], "nearest_atoms_of_the_slab": ["Se 0.00 0.00 0.00", "Se 3.30 0.00 0.01", "Se 1.65 2.86 0.01", "W 1.66 0.96 -1.65", "Se 1.65 -2.86 0.01", "Se -1.65 2.86 0.01", "W 0.00 -1.91 -1.65", "W -1.65 0.96 -1.65", "Se -1.65 -2.86 0.01", "Se -3.30 0.00 0.01"]}}, "orbital_levels_from_the_vacuum_eV": {"about": "A thin slab's edges differ from a thick crystal's, and may be those of either face. An empty level within 1.2 eV of the vacuum is left out.", "r²SCAN+rVV10": {"clean_slab_over_the_whole_zone": {"highest_filled": -5.35, "lowest_empty": -3.65}, "free_adsorbate": {"highest_filled": -7.74}, "clean_slab_on_the_mesh": {"highest_filled": -5.4, "lowest_empty": -3.58}, "with_the_adsorbate_on_the_mesh": {"highest_filled": -5.62, "lowest_empty": -3.79, "shares_of_those_on_the_adsorbate": [0.0, 0.0]}}, "HSE06": {"clean_slab_over_the_whole_zone": {"highest_filled": -5.48, "lowest_empty": -3.44}, "free_adsorbate": {"highest_filled": -8.37}, "clean_slab_on_the_mesh": {"highest_filled": -5.54, "lowest_empty": -3.36}, "with_the_adsorbate_on_the_mesh": {"highest_filled": -5.75, "lowest_empty": -3.57, "shares_of_those_on_the_adsorbate": [0.0, 0.0]}}}, "runs_below": "They are those on the slab with its adsorbate, and any that ran out of memory. The references' had like inputs, and are left out with their warnings. The first steps were stopped after six on purpose, which the DFT code can call a failure.", "run_times": ["search for poses with the learned potential PET-MAD-S 1.6.0 and D3 (50 atoms): 229 s on 16 vCPUs (AMD EPYC).", "r²SCAN+rVV10 first steps from several poses in the DFT code, 3 runs (50 atoms): 324 to 689 s each on 8 vCPUs (AMD EPYC).", "r²SCAN+rVV10 relaxation (50 atoms): 73 s on 8 vCPUs (AMD EPYC).", "r²SCAN+rVV10 forces at displaced structures, for vibrations, in the DFT code (50 atoms): 779 s on 8 vCPUs (AMD EPYC).", "r²SCAN+rVV10 single point, 3 runs (50 atoms): 710 to 1,183 s each on 8 vCPUs (AMD EPYC).", "rev-vdW-DF2 and RPBE single points (50 atoms): 82 s on 8 vCPUs (AMD EPYC).", "HSE06 single point (50 atoms): 27 s on one H200.", "ωB97M-V single point (50 atoms): 51 s on one H200."]}